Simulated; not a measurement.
{"formula": "CaCoZnGa2", "space_group": "P4/mmm", "property": "relaxed structure and formation energy", "method": {"name": "r²SCAN", "program": "dft", "known_error": "On magnetic metals in our tests, it missed measured formation enthalpies by 0.08 eV per atom and volumes by 2% on average. Its competing phases and elements may have used any of our builds. Put on one zero, their energies agreed within 0.13 meV per atom in nine of ten, but about one magnetic run in fifty ended in another state."}, "notes": ["A learned potential took the relaxation's first steps, and DFT finished it. No distortion of lower symmetry was looked for, except any that an order of spins or orbitals brings, so the crystal may be unstable against one.", "The hull is built from a list of measured and predicted phases of these elements, in the same method. Most of those were relaxed by a learned potential and then loosely by DFT, which in a few left the potential's cell as it was.", "In our tests the cohesive energies of 22 transition metals missed by 0.4 eV per atom on average, and a compound carries its elements' errors in proportion.", "The states at the Fermi level are averaged over about 0.1 eV.", "Our list of phases has no other structure of this formula, so none was compared.", "r²SCAN puts the magnetic metals Cr, Fe and Co too low in energy beside many of their compounds, so one that has been made can seem unstable, most of all where that element is among its competing phases. In our tests, the formation energies of CoSb, Co₂P, Zr₂Co, HfCo₂, FeGe, FeSi and Cr₃Si lay about 0.1 to 0.2 eV per atom above measured ones, but those of Pt's alloys with Cr or Fe (CrPt₃, FePt, FePt₃ and Fe₃Pt) lay about as far below.", "r²SCAN can give a metal moments that are too large, or that the real one lacks, and can choose the wrong order."], "values": {"formation_energy_eV_per_atom": -0.26, "energy_above_hull_meV_per_atom": 127, "cohesive_energy_eV_per_atom": 3.05, "band_gap_eV": 0.0, "states_at_fermi_level_per_eV_per_atom": 0.26, "unenhanced_sommerfeld_coefficient_mJ_per_K2_per_mol_of_atoms": 0.61, "density_g_per_cm3": 5.36, "volume_Å3_per_atom": 18.81, "magnetic_order": "ferromagnetic", "kind_of_order_is_decided_in_this_method": true, "net_moment_μB_per_formula_unit": 1.09, "dimensions_of_bonding": 3, "is_polar": false, "nearest_neighbours_Å": {"Co–Ga": 2.26, "Co–Zn": 2.31, "Ca–Zn": 3.19}, "neighbours": {"Ca": "4 Zn at 3.19 Å and 8 Ga at 3.23 Å [cuboctahedron]", "Co": "4 Ga at 2.26 Å and 2 Zn at 2.31 Å", "Zn": "2 Co at 2.31 Å (180° apart) and 4 Ca at 3.19 Å", "Ga": "2 Co at 2.26 Å (180° apart), 4 Ga at 3.19 Å, 4 Ca at 3.23 Å and 4 Zn at 3.23 Å"}, "shortest_distances_of_other_pairs_Å": {"Ca–Co": 3.94}, "lowest_mixture_of_other_formulas": [{"formula": "CaGa2", "space_group": "P6_3/mmc", "share_of_atoms": 0.553, "formation_energy_eV_per_atom": -0.601, "structure_is_from": "the Materials Project"}, {"formula": "Ca4Zn51", "space_group": "R-3", "share_of_atoms": 0.216, "formation_energy_eV_per_atom": -0.196, "structure_is_from": "the Materials Project"}, {"formula": "Co", "share_of_atoms": 0.169}, {"formula": "CoGa", "space_group": "Pm-3m", "share_of_atoms": 0.063, "formation_energy_eV_per_atom": -0.189, "structure_is_from": "the Materials Project"}], "energy_above_that_mixture_meV_per_atom": 127}, "structure": {"cell": {"a": 4.515, "c": 4.615}, "sites": [["Ca", "1a", 0, 0, 0], ["Co", "1d", 0.5, 0.5, 0.5], ["Zn", "1c", 0.5, 0.5, 0], ["Ga", "2e", 0, 0.5, 0.5]], "relaxed_in": "r²SCAN", "before_relaxation": {"source": "a calculated one from the Alexandria database", "space_group": "P4/mmm", "cell": {"a": 4.555, "c": 4.672}, "sites": [["Ca", "1a", 0, 0, 0], ["Co", "1d", 0.5, 0.5, 0.5], ["Zn", "1c", 0.5, 0.5, 0], ["Ga", "2e", 0, 0.5, 0.5]]}}, "notes_on_the_results": {"notes": ["The formation energy is relative to fcc Ca, ferromagnetic fcc Co (lower in r²SCAN than its usual form), hcp Zn and α-Ga.", "Its electrons could fill whole bands, but these overlap the next by at least 1.64 eV."]}, "run_times": {"relaxation_and_ground_state": ["The learned potential PET-OMat, first guess at the structure, which DFT may not use (5 atoms): 9 s on 4 vCPUs (AMD EPYC).", "r²SCAN single point, 11 runs: from 7 s (5 atoms, 5×5×5 k-mesh, spin-polarised) to 33 s (10 atoms, 216 k-points, spin-polarised, light settings) on 4 vCPUs (Intel Xeon), summing to 3.7 min.", "r²SCAN single point, 3 runs (spin-polarised): from 7 s (20 atoms, 144 k-points, light settings) to 17 s (20 atoms, 256 k-points) on 16 vCPUs, summing to 37 s.", "r²SCAN relaxation (5 atoms, 392 k-points, spin-polarised, 5 steps): 27 s on 4 vCPUs (Intel Xeon).", "r²SCAN relaxation, 4 runs (spin-polarised): from 7 s (10 atoms, 192 k-points, 4 steps) to 18 s (20 atoms, 98 k-points, 5 steps) on 16 vCPUs (AMD EPYC), summing to 42 s.", "r²SCAN single point with band energies (5 atoms, 1,024 k-points, bands at 228 k-points, spin-polarised): 16 s on 16 vCPUs (Intel Xeon).", "Together these used 43 vCPU-minutes."]}}